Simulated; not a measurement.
{"formula": "Sc2CoPt3Si4", "space_group": "P-4m2", "property": "magnetic moments under pressure", "method": {"name": "r²SCAN, from cells of slightly less and more volume with the shape and atoms relaxed, at 0 K", "program": "dft", "known_error": "In our tests of r²SCAN on three strongly magnetic metals, the net moment's fall with pressure was within 12% of the measured one in two of them, but three times too small in YFe₂, and in 29 crystals whose d ln m/d ln V was 1 or more, another meta-GGA found no magnetic order in half, and typically differed by a factor of two in the rest."}, "notes": ["The values leave out spin–orbit coupling.", "The remaining notes are on the crystal's structure and ground state.", "r²SCAN puts the magnetic metals Cr, Fe and Co too low in energy beside many of their compounds, so one that has been made can seem unstable, most of all where that element is among its competing phases."], "caution": "The crystal's structure or ground state is in some doubt; see the notes after the results.", "values": {"log_moment_slope_with_log_volume": 12.0, "hydrostatic_bulk_modulus_GPa": 156}, "structure": {"cell": {"a": 3.866, "c": 10.413}, "sites": [["Sc", "2g", 0, 0.5, 0.2295], ["Co", "1a", 0, 0, 0], ["Pt", "1b", 0.5, 0.5, 0], ["Pt", "2g", 0, 0.5, 0.6401], ["Si", "1c", 0.5, 0.5, 0.5], ["Si", "1d", 0, 0, 0.5], ["Si", "2g", 0, 0.5, 0.8668]], "relaxed_in": "r²SCAN", "starting_structure": "a calculated one from the Alexandria database"}, "ground_state": {"method": "r²SCAN", "program": "dft", "energy_above_hull_meV_per_atom": 60, "magnetic_order": "antiferromagnetic"}, "notes_on_the_results": {"notes": ["With 2% less and more volume (steps of 0.02 in ln V), and the shape and atoms relaxed, in the same magnetic order, the pressure changes by +3.27 and −2.96 GPa, which is a bulk modulus of 156 GPa. Each 1% of volume changes a by 0.47% and c by 0.07%.", "The integral of the spin density's size, which is 0.10 μB per atom, changes by −26.87% when squeezed and by +21.02% when stretched, so d ln m/d ln V is 11.97.", "The remaining notes are on the crystal's structure and ground state.", "Only some starts reach its moments, and DFT often gives such a metal moments that the real one lacks, so this one's may not be real."]}, "run_times": {"this_property": ["r²SCAN relaxation in a fixed cell, 7 runs (20 atoms, 300 k-points, spin-polarised): from 1.7 min (1 step) to 4.8 min (4 steps) on 16 vCPUs, summing to 21 min."]}}